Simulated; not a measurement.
{"series": "Ions by the loss of dmap from Cu(dmap)X, in the gas", "what_changes": "the ligand X", "about": "These values are gathered from the members' own records, and the series may have further members that aren't given here. A pair of members is compared in the methods that have both. The methods disagree on it if two put it in opposite orders, each by more than any stated margin, and it's otherwise too close to tell if one is within that margin. Signs are counted likewise. A percentage is null where the mean size is within the margin. Agreement between methods doesn't show that they're right.", "quantities": [{"quantity": "the threshold at 0 K of dissociative attachment, with the electron on what is lost, in eV", "methods_and_checks": ["A threshold is the least energy that an electron has to bring for the parts at rest, with no barrier or resonance calculated, and a negative one means that the step gives out energy. Single points in PySCF, in a triple-zeta basis with diffuse functions (quadruple zeta for CCSD(T)), on ωB97X-D3(BJ) structures, with a shared spin–orbit shift and, unless the value is vertical, zero-point energy. A member may never have been made. Each ion has the lowest form that any start reached. Other isomers weren't searched for, and may lie lower. Thresholds of attachment aren't checked against measurements."], "members": [{"member": "e⁻ + CuH(dmap) → CuH + dmap⁻ (X = H)", "ωB97M-V": 0.86, "PBE0-D3(BJ)": 0.98, "r²SCAN-D4": 1.21, "B2GP-PLYP-D3(BJ)": 0.43}, {"member": "e⁻ + CuF(dmap) → CuF + dmap⁻ (X = F)", "ωB97M-V": 1.6, "PBE0-D3(BJ)": 1.78, "r²SCAN-D4": 2.02, "B2GP-PLYP-D3(BJ)": 1.19}, {"member": "e⁻ + Cu(OH)(dmap) → Cu(OH) + dmap⁻ (X = OH, hydroxo)", "ωB97M-V": 1.46, "PBE0-D3(BJ)": 1.61, "r²SCAN-D4": 1.82, "B2GP-PLYP-D3(BJ)": 1.0}, {"member": "e⁻ + Cu(dmap)2 → Cu(dmap) + dmap⁻ (X = dmap, 1-dimethylamino-2-propoxo)", "ωB97M-V": 1.9, "PBE0-D3(BJ)": 2.02, "r²SCAN-D4": 2.24, "B2GP-PLYP-D3(BJ)": 1.44}], "agreement": {"margin": 0.05, "all methods": {"on_each_member's_sign": {"agree": 4, "disagree": 0}, "on_each_pair's_order": {"agree": 6, "disagree": 0}}, "PBE0-D3(BJ) against ωB97M-V": {"on_each_member's_sign": {"agree": 4, "disagree": 0}, "on_each_pair's_order": {"agree": 6, "disagree": 0}, "mean_difference": 0.143, "mean_absolute_difference_as_percent_of_the_mean_size": 9.8, "mean_absolute_difference_in_changes_between_members_as_percent_of_their_mean_size": 6.4}, "r²SCAN-D4 against ωB97M-V": {"on_each_member's_sign": {"agree": 4, "disagree": 0}, "on_each_pair's_order": {"agree": 6, "disagree": 0}, "mean_difference": 0.368, "mean_absolute_difference_as_percent_of_the_mean_size": 25.3, "mean_absolute_difference_in_changes_between_members_as_percent_of_their_mean_size": 7.7}, "B2GP-PLYP-D3(BJ) against ωB97M-V": {"on_each_member's_sign": {"agree": 4, "disagree": 0}, "on_each_pair's_order": {"agree": 6, "disagree": 0}, "mean_difference": -0.44, "mean_absolute_difference_as_percent_of_the_mean_size": 30.2, "mean_absolute_difference_in_changes_between_members_as_percent_of_their_mean_size": 5.5}}}, {"quantity": "the threshold at 0 K of dissociative ionisation, in eV", "methods_and_checks": ["A threshold is the least energy that an electron has to bring for the parts at rest, with no barrier or resonance calculated, and a negative one means that the step gives out energy. Single points in PySCF, in a triple-zeta basis with diffuse functions (quadruple zeta for CCSD(T)), on ωB97X-D3(BJ) structures, with a shared spin–orbit shift and, unless the value is vertical, zero-point energy. A member may never have been made. Each ion has the lowest form that any start reached. Other isomers weren't searched for, and may lie lower. The check that follows covers only the members that are marked as within it. On 16 measured thresholds of dissociative ionisation (of halomethanes, three hydrides and three carbonyls), ωB97M-V is off by a mean of 0.25 eV (2.1%), which passes the limit of 3% that was set beforehand, as do its trends."], "members": [{"member": "e⁻ + CuH(dmap) → CuH⁺ + dmap + 2 e⁻ (X = H)", "ωB97M-V": 12.04, "PBE0-D3(BJ)": 11.97, "r²SCAN-D4": 12.23, "B2GP-PLYP-D3(BJ)": 12.32}, {"member": "e⁻ + CuF(dmap) → CuF⁺ + dmap + 2 e⁻ (X = F)", "ωB97M-V": 13.75, "PBE0-D3(BJ)": 13.67, "r²SCAN-D4": 13.87, "B2GP-PLYP-D3(BJ)": 14.04}, {"member": "e⁻ + Cu(OH)(dmap) → Cu(OH)⁺ + dmap + 2 e⁻ (X = OH, hydroxo)", "ωB97M-V": 12.47, "PBE0-D3(BJ)": 12.37, "r²SCAN-D4": 12.51, "B2GP-PLYP-D3(BJ)": 12.33}, {"member": "e⁻ + Cu(dmap)2 → Cu(dmap)⁺ + dmap + 2 e⁻ (X = dmap, 1-dimethylamino-2-propoxo)", "ωB97M-V": 10.75, "PBE0-D3(BJ)": 10.46, "r²SCAN-D4": 10.45, "B2GP-PLYP-D3(BJ)": 10.94}], "agreement": {"margin": 0.05, "all methods": {"on_each_member's_sign": {"agree": 4, "disagree": 0}, "on_each_pair's_order": {"agree": 5, "disagree": 0, "too_close_to_tell": 1}}, "PBE0-D3(BJ) against ωB97M-V": {"on_each_member's_sign": {"agree": 4, "disagree": 0}, "on_each_pair's_order": {"agree": 6, "disagree": 0}, "mean_difference": -0.135, "mean_absolute_difference_as_percent_of_the_mean_size": 1.1, "mean_absolute_difference_in_changes_between_members_as_percent_of_their_mean_size": 7.2}, "r²SCAN-D4 against ωB97M-V": {"on_each_member's_sign": {"agree": 4, "disagree": 0}, "on_each_pair's_order": {"agree": 6, "disagree": 0}, "mean_difference": 0.0125, "mean_absolute_difference_as_percent_of_the_mean_size": 1.3, "mean_absolute_difference_in_changes_between_members_as_percent_of_their_mean_size": 16.4}, "B2GP-PLYP-D3(BJ) against ωB97M-V": {"on_each_member's_sign": {"agree": 4, "disagree": 0}, "on_each_pair's_order": {"agree": 5, "disagree": 0, "too_close_to_tell": 1}, "mean_difference": 0.155, "mean_absolute_difference_as_percent_of_the_mean_size": 1.8, "mean_absolute_difference_in_changes_between_members_as_percent_of_their_mean_size": 14.6}}}, {"quantity": "the threshold at 0 K of dissociative attachment, with the electron on what remains, in eV", "methods_and_checks": ["A threshold is the least energy that an electron has to bring for the parts at rest, with no barrier or resonance calculated, and a negative one means that the step gives out energy. Single points in PySCF, in a triple-zeta basis with diffuse functions (quadruple zeta for CCSD(T)), on ωB97X-D3(BJ) structures, with a shared spin–orbit shift and, unless the value is vertical, zero-point energy. A member may never have been made. Each ion has the lowest form that any start reached. Other isomers weren't searched for, and may lie lower. Thresholds of attachment aren't checked against measurements."], "members": [{"member": "e⁻ + CuH(dmap) → CuH⁻ + dmap (X = H)", "ωB97M-V": 2.34, "PBE0-D3(BJ)": 2.14, "r²SCAN-D4": 2.2, "B2GP-PLYP-D3(BJ)": 1.96}, {"member": "e⁻ + CuF(dmap) → CuF⁻ + dmap (X = F)", "ωB97M-V": 2.2, "PBE0-D3(BJ)": 2.07, "r²SCAN-D4": 2.07, "B2GP-PLYP-D3(BJ)": 1.83}, {"member": "e⁻ + Cu(OH)(dmap) → Cu(OH)⁻ + dmap (X = OH, hydroxo)", "ωB97M-V": 2.37, "PBE0-D3(BJ)": 2.22, "r²SCAN-D4": 2.22, "B2GP-PLYP-D3(BJ)": 1.95}, {"member": "e⁻ + Cu(dmap)2 → Cu(dmap)⁻ + dmap (X = dmap, 1-dimethylamino-2-propoxo)", "ωB97M-V": 3.32, "PBE0-D3(BJ)": 3.13, "r²SCAN-D4": 3.15, "B2GP-PLYP-D3(BJ)": 2.97}], "agreement": {"margin": 0.05, "all methods": {"on_each_member's_sign": {"agree": 4, "disagree": 0}, "on_each_pair's_order": {"agree": 5, "disagree": 0, "too_close_to_tell": 1}}, "PBE0-D3(BJ) against ωB97M-V": {"on_each_member's_sign": {"agree": 4, "disagree": 0}, "on_each_pair's_order": {"agree": 5, "disagree": 0, "too_close_to_tell": 1}, "mean_difference": -0.167, "mean_absolute_difference_as_percent_of_the_mean_size": 6.5, "mean_absolute_difference_in_changes_between_members_as_percent_of_their_mean_size": 7.4}, "r²SCAN-D4 against ωB97M-V": {"on_each_member's_sign": {"agree": 4, "disagree": 0}, "on_each_pair's_order": {"agree": 5, "disagree": 0, "too_close_to_tell": 1}, "mean_difference": -0.147, "mean_absolute_difference_as_percent_of_the_mean_size": 5.8, "mean_absolute_difference_in_changes_between_members_as_percent_of_their_mean_size": 3.8}, "B2GP-PLYP-D3(BJ) against ωB97M-V": {"on_each_member's_sign": {"agree": 4, "disagree": 0}, "on_each_pair's_order": {"agree": 5, "disagree": 0, "too_close_to_tell": 1}, "mean_difference": -0.38, "mean_absolute_difference_as_percent_of_the_mean_size": 14.9, "mean_absolute_difference_in_changes_between_members_as_percent_of_their_mean_size": 6.5}}}]}